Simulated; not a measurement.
{"formula": "Rh2S3", "space_group": "R-3", "property": "band gap", "method": {"name": "HSE06, without phonons or spin–orbit coupling, but for the values that name the coupling", "program": "dft", "known_error": "In our tests on 13 compounds of Ru, Rh or Os without moments, to which it gave under 2.3 eV, HSE06's gap was always wider than the measured one, by 0.35 eV on average."}, "notes": ["HSE06's band edges were sought on its k-mesh, at points where the ground state's bands lie at or near their edges, and where its own levels pointed to a narrower gap. So a place that symmetry doesn't fix is usually taken from those bands, and is only rough.", "The change that spin–orbit coupling makes to the gap is from HSE06 made self-consistent with it.", "Coordinates of k are in the reciprocal axes of the conventional cell."], "structure": {"cell": {"a": 6.055, "c": 16.416}, "sites": [["Rh", "3a", 0, 0, 0], ["Rh", "3b", 0, 0, 0.5], ["Rh", "6c", 0, 0, 0.1819], ["S", "18f", 0.0127, 0.3138, 0.0921]], "relaxed_in": "r²SCAN", "starting_structure": "a calculated one from the Alexandria database"}, "values": {"band_gap_eV": 0.73, "gap_type": "indirect", "valence_top_at": "near k = (0.29, 0, 0.5)", "conduction_bottom_at": "Γ", "least_direct_gap_eV": 0.95, "least_direct_gap_at": "Γ", "band_gap_with_spin_orbit_eV": 0.73, "least_direct_gap_with_spin_orbit_eV": 0.92}, "measured": ["Measured on Rh2S3 (orthorhombic, Pbcn): band gap 0.8 eV (thermal gap).", "Measured on Rh2S3 (Pbcn): band gap 0.8 eV (300 K, thermal activation)."], "ground_state": {"method": "r²SCAN", "program": "dft", "energy_above_hull_meV_per_atom": 72, "band_gap_eV": 0.23, "magnetic_order": "none"}, "notes_on_the_results": {"notes": ["The remaining notes are on the crystal's structure and ground state.", "The crystal lies 72 meV per atom above another structure of this formula, a measured one (COD 9007492) in space group Pbcn."]}, "run_times": {"this_property": ["HSE06 single point with band energies, 3 runs (10 atoms, 98 k-points): from 17 s (bands at 4 k-points) to 23 s (bands at 3 k-points) on 16 vCPUs (AMD EPYC), summing to 57 s.", "HSE06 single point (10 atoms, 98 k-points): 11 s on 16 vCPUs (AMD EPYC).", "r²SCAN+SOC single point with band energies (10 atoms, 4×4×4 k-mesh, with a search for the band edges over many further k-points): 11 s on 16 vCPUs (AMD EPYC).", "HSE06+SOC single point with band energies, 3 runs (10 atoms, 98 k-points): from 2.1 min (bands at 1 k-point) to 3.0 min (bands at 3 k-points) on 16 vCPUs (AMD EPYC), summing to 7.3 min.", "Together these used 2.3 vCPU-hours."]}}